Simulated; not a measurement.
{"material": "amorphous Hf₅₀Mg₅₀ oxide", "nominal_atomic_percent": {"Hf": 20.0, "Mg": 20.0, "O": 60.0}, "how_its_cells_were_made": "The learned potential PET-MAD-S 1.6 cooled 6 melts of about 100 atoms (starting temperature 3900 to 4300 K) at 87 to 270 K/ps, with its pressure corrected to DFT's, to 45% of their starting temperature, and then to 300 K in a few ps. VASP, in r²SCAN+rVV10 without spin, then relaxed each glass's atoms and volume at 0 K. Springs kept the hot anions from pairing. So fast a quench leaves more disorder than a real glass has, and the composition may really crystallise or unmix.", "cell": "Number 2 of 6. One cell's values scatter about the glass's.", "atoms_in_the_cell": {"Hf": 20, "Mg": 20, "O": 60}, "structure": {"method": "A learned potential's quench, last relaxed in r²SCAN+rVV10 by our DFT code.", "cubic_cell_side_angstrom": 10.606, "positions_angstrom": {"Hf": [[1.99, 1.35, 1.84], [7.45, 8.47, 9.68], [4.61, 1.3, 7.23], [7.79, 0.66, 8.21], [9.75, 5.73, 8.99], [3.1, 8.89, 0.35], [2.35, 6.24, 8.36], [10.56, 9.01, 1.03], [1.82, 0.34, 8.68], [4.47, 4.04, 1.67], [9.7, 8.7, 7.09], [6.75, 9.74, 5.21], [6.79, 6.57, 6.96], [1.26, 5.92, 0.9], [6.05, 7.04, 2.3], [1.47, 1.53, 5.39], [8.96, 6.82, 4.34], [5.2, 0.97, 10.53], [9.71, 3.57, 3.02], [3.96, 6.86, 5.52]], "Mg": [[8.84, 6.33, 1.28], [5.29, 5.67, 9.51], [6.84, 3.34, 7.54], [9.15, 3.9, 5.85], [8.84, 1.36, 5.2], [2.07, 9.08, 6.21], [9.7, 1.59, 0.56], [7.03, 1.97, 2.84], [4.4, 2.08, 4.48], [7.75, 9.84, 2.22], [4.9, 10.06, 2.75], [2.42, 3.21, 9.67], [0.64, 5.89, 6.0], [0.83, 8.83, 3.78], [10.15, 2.57, 8.33], [4.69, 8.96, 7.81], [3.13, 7.06, 2.8], [3.92, 4.11, 6.76], [6.43, 4.28, 4.72], [7.57, 3.42, 10.6]], "O": [[0.91, 1.76, 9.95], [3.65, 0.19, 1.23], [8.54, 5.09, 10.38], [5.59, 2.84, 6.14], [7.69, 5.99, 2.94], [7.83, 5.4, 5.71], [2.8, 5.28, 1.97], [10.13, 5.16, 4.57], [7.46, 7.88, 0.93], [5.1, 0.24, 4.58], [7.83, 0.34, 3.91], [2.6, 7.95, 4.48], [2.52, 5.47, 6.28], [10.36, 5.19, 1.93], [3.2, 2.41, 6.1], [4.4, 8.28, 1.82], [5.9, 7.57, 8.77], [8.89, 9.62, 8.82], [10.24, 7.18, 0.01], [1.1, 4.94, 9.7], [8.41, 2.29, 6.96], [1.05, 10.3, 5.05], [3.07, 2.86, 0.89], [0.89, 1.59, 7.33], [6.1, 10.42, 7.11], [3.66, 4.68, 8.69], [5.49, 8.07, 6.07], [5.44, 5.65, 0.87], [2.89, 7.03, 10.12], [6.2, 0.51, 1.67], [3.23, 10.44, 7.04], [5.37, 3.28, 3.28], [10.57, 7.72, 5.39], [6.63, 10.26, 9.79], [0.5, 6.84, 7.8], [8.66, 2.02, 9.54], [8.39, 2.81, 1.66], [1.07, 10.19, 2.26], [8.5, 7.21, 8.19], [5.68, 2.93, 0.42], [6.72, 5.04, 8.35], [10.05, 4.4, 7.54], [1.64, 7.75, 1.73], [10.45, 2.5, 4.79], [4.76, 6.26, 3.66], [1.36, 9.66, 10.27], [3.22, 7.73, 7.31], [6.07, 1.85, 8.64], [5.24, 5.43, 6.14], [9.66, 8.07, 2.79], [9.14, 10.33, 0.95], [0.29, 2.34, 2.02], [4.04, 9.8, 9.49], [6.49, 8.73, 3.39], [2.65, 1.79, 3.61], [7.99, 7.98, 5.71], [0.78, 9.51, 7.64], [8.05, 3.13, 4.25], [8.61, 10.35, 6.4], [3.5, 1.69, 8.93]]}}, "density": {"method": "The volume that VASP's r²SCAN+rVV10 gave after the learned potential's quench.", "known_error": "It was 4% from the measured density (root mean square) in 45 oxide glasses and dense films.", "g_per_cm3": 6.98}, "thermal_conductivity": {"method": "Calculated by the harmonic theory of Allen and Feldman, in r²SCAN+rVV10 without spin, by our plane-wave PAW DFT code. That relaxed the cell's atoms again at its volume, to 0.003 eV/Å, and found its force constants by perturbation theory, at 500 eV and Γ. They were interpolated to 4×4×4 wavevectors, with the long-ranged forces of the Born charges. A mode's diffusivity sums its couplings to the others by the heat flux, and we gave that sum's delta function a Gaussian's standard deviation of 1.2 meV, which is four spacings of the lower half of the modes. The modes have Bose–Einstein statistics, and the structure is frozen at every temperature. Anharmonicity, the long free paths of sound waves, any electrons' heat and a film's interfaces are left out.", "known_error": "It usually reads low, and it failed its check on films. For about 55 bulk oxide glasses at room temperature, it gave a median 0.8 of the measured value, and 0.65 to 1.1 for eight in ten. About a quarter of those were measured as diffusivities, which we multiplied by our own heat capacities. For 19 oxide and nitride films the median was 0.8 too, but that range was 0.5 to 1.6, and it predicted the changes between one laboratory's films no better than assuming none. In–Zn and In–Ga–Zn oxides read 0.45 to 0.75, and no oxide of Hf or Zr could be checked. Other temperatures are nearly unchecked, and the cold values can be much lower still, as Si₃N₄'s was at 100 K.", "cautions": ["Some of these results are doubtful; see the notes after them."], "at_300_k_w_per_m_k": 0.909, "along_x_y_and_z_at_300_k_w_per_m_k": [0.865, 0.899, 0.964], "by_temperature_w_per_m_k": {"100 K": 0.423, "150 K": 0.607, "200 K": 0.745, "250 K": 0.842, "300 K": 0.909, "400 K": 0.992, "500 K": 1.04, "600 K": 1.06}, "notes_on_the_results": {"cautions": ["In this cell, some interpolated modes away from Γ are imaginary, and are left out."]}}, "dielectric_response": {"method": "Perturbation theory in r²SCAN+rVV10 by our DFT code, on a shifted 2×2×2 mesh, with the ions' part from the harmonic modes at Γ. One soft mode can dominate that part in a cell.", "known_error": "These weren't themselves checked against measurements. In 356 oxide cells both constants were a median 2% above those of a method in VASP, whose static constant erred by about 25% against measured oxides. That one was 1.6 to 1.8 times too high for five of nine films with much La or Zr, and only 0.4 to 0.6 of the four highest measured constants, those of Nb₂O₅, SrTa₂O₆, LaLuO₃ and a bismuth borate.", "electronic_dielectric_constant": 3.7, "static_dielectric_constant": 15.8, "mean_born_charges_e": {"Hf": 4.71, "Mg": 2.08, "O": -2.26}}, "notes_on_the_results": {"remarks": ["2 of the 6 melts showed Bragg peaks at first, and ended amorphous only when cooled again, faster."]}, "run_times": ["r²SCAN+rVV10 relaxation, perturbation theory with a field and Allen–Feldman sums in our DFT code (100 atoms): 631 s on 16 vCPUs (AMD EPYC)."]}